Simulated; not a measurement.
{"formula": "KGe", "space_group": "I4_1/acd", "property": "spin–orbit splittings at the band edges", "method": {"name": "r²SCAN with spin–orbit coupling", "program": "dft", "known_error": "In our tests on 11 semiconductors with no atom heavier than tellurium, r²SCAN's split-off energies were typically 5% under the measured ones (in Carrier and Wei, arXiv:cond-mat/0403409), while its gaps are usually too narrow, and its spin splittings have had only one test against measurement (Sakano et al., arXiv:1205.3005)."}, "notes": ["The bands, and so the gap, were made self-consistent with spin–orbit coupling, with no atom moved.", "The crystal has an inversion, which with time reversal keeps every level twofold, so no band's spins are split.", "Coordinates of k are in the reciprocal axes of the conventional cell.", "The remaining notes are on the crystal's structure and ground state.", "A real form can lie above another if it is made at high pressure or temperature. DFT can also misrank two forms, as r²SCAN puts rutile above anatase, and hcp Co above bcc.", "The gap in r²SCAN is typically 20 to 30% too narrow, by our tests."], "caution": "The crystal's structure or ground state is in some doubt; see the notes after the results.", "structure": {"origin_choice": 2, "cell": {"a": 10.717, "c": 17.425}, "sites": [["K", "16e", 0.1404, 0, 0.25], ["K", "16f", 0.1222, 0.3722, 0.125], ["Ge", "32g", 0.0627, 0.1474, 0.4268]], "relaxed_in": "r²SCAN", "starting_structure": "a calculated one from the Materials Project"}, "values": {"r²SCAN_gap_without_the_coupling_eV": 1.31, "r²SCAN_gap_with_the_coupling_eV": 1.31, "valence_top_at": "Γ", "conduction_bottom_at": "near k = (0.48, 0.48, 0)", "valence_spin_splitting_meV": 0, "valence_spin_splitting_coefficient_α_eV_Å": 0, "conduction_spin_splitting_meV": 0, "conduction_spin_splitting_coefficient_α_eV_Å": 0}, "ground_state": {"method": "r²SCAN", "program": "dft", "energy_above_hull_meV_per_atom": 10, "magnetic_order": "none"}, "notes_on_the_results": {"notes": ["Without the coupling, neither edge is a threefold level that lies clear of the other bands, so no split-off energy is given.", "The remaining notes are on the crystal's structure and ground state.", "The crystal lies 10 meV per atom above another structure of this formula, a measured one (COD 8102917) in space group P-43n."]}, "run_times": {"this_property": ["r²SCAN+SOC single point with band energies (32 atoms, 16 k-points, with a search for the band edges over many further k-points): 34 s on 16 vCPUs (AMD EPYC)."]}}